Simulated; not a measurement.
{"formula": "Pd2ZrGa", "space_group": "Fm-3m", "property": "formation and cohesive energy", "units": {"formation energy": "eV per atom", "cohesive energy": "eV per atom"}, "notes": ["These energies are for 0 K, without zero-point motion, and without spin–orbit coupling unless their method names it.", "The starting structure is a calculated one from the Materials Cloud three-dimensional crystals database, as copied in the data set Massive Atomic Diversity, with 4 atoms in the primitive cell.", "A method without structure_from relaxed the crystal itself. Its time sums all of its runs on this crystal, with any search of magnetic orders. A method with structure_from starts from that ground state, whose runs its time leaves out, and so does one with relaxed_again_from, which then relaxes the crystal by its own method. Runs on elements and free atoms, which many crystals share, are mostly left out too. Machines differ, so like runs' times can differ severalfold. K-points are counted before symmetry."], "calculated": {"learned potentials": [{"method": "MACE-MPA-0 (a learned potential that was trained on PBE), at its own relaxed structure and not DFT's", "program": "UPET 0.3.1; MACE 0.3.16; ASE 3.30", "values": {"formation energy": -0.727}, "vCPU_hours": 0.64, "longest_run": "The learned potentials MACE-MPA-0, PET-MAD, PET-OMat and PET-OMATPES, relaxation in each (18 atoms): 54 s on 4 vCPUs (Intel Xeon)", "time_is_shared_with": ["PET-MAD", "PET-OMATPES", "PET-OMat"]}, {"method": "PET-MAD (a learned potential that was trained on r²SCAN), at its own relaxed structure and not DFT's", "program": "UPET 0.3.1; MACE 0.3.16; ASE 3.30", "values": {"formation energy": -0.753}, "vCPU_hours": 0.64, "longest_run": "The learned potentials MACE-MPA-0, PET-MAD, PET-OMat and PET-OMATPES, relaxation in each (18 atoms): 54 s on 4 vCPUs (Intel Xeon)", "time_is_shared_with": ["PET-OMATPES", "PET-OMat", "MACE-MPA-0"]}, {"method": "PET-OMat (a learned potential that was trained on PBE), at its own relaxed structure and not DFT's", "program": "UPET 0.3.1; MACE 0.3.16; ASE 3.30", "values": {"formation energy": -0.72}, "vCPU_hours": 0.64, "longest_run": "The learned potentials MACE-MPA-0, PET-MAD, PET-OMat and PET-OMATPES, relaxation in each (18 atoms): 54 s on 4 vCPUs (Intel Xeon)", "time_is_shared_with": ["PET-MAD", "PET-OMATPES", "MACE-MPA-0"]}, {"method": "PET-OMATPES (a learned potential that was trained on r²SCAN), at its own relaxed structure and not DFT's", "program": "UPET 0.3.1; MACE 0.3.16; ASE 3.30", "values": {"formation energy": -0.753}, "vCPU_hours": 0.64, "longest_run": "The learned potentials MACE-MPA-0, PET-MAD, PET-OMat and PET-OMATPES, relaxation in each (18 atoms): 54 s on 4 vCPUs (Intel Xeon)", "time_is_shared_with": ["PET-MAD", "PET-OMat", "MACE-MPA-0"]}], "the local density approximation": [{"method": "LDA", "program": "our DFT code", "notes": ["Its PAW files were made for PBE, and in tests two programs' LDA formation energies typically differed by 0.01 eV per atom, and by 0.02 in oxides."], "values": {"formation energy": -0.757}, "vCPU_hours": 0.06, "longest_run": "Our DFT code, LDA single point (8 atoms, 256 k-points, spin-polarised, light settings): 5 s on 4 vCPUs (AMD EPYC)"}], "GGAs": [{"method": "BLYP", "program": "our DFT code", "values": {"formation energy": -0.665}, "vCPU_hours": 0.046, "longest_run": "Our DFT code, BLYP relaxation (4 atoms, 8×8×8 k-mesh, 5 steps): 6 s on 4 vCPUs (AMD EPYC)", "notes_on_the_results": {"notes": ["Its formation energy is from fcc Pd (space group Fm-3m, ferromagnetic in BLYP, unlike the real metal), hcp Zr (space group P6_3/mmc) and α-Ga (space group Cmce)."]}}, {"method": "PBE", "program": "VASP 6.6.1", "values": {"formation energy": -0.724}, "notes_on_the_results": {"notes": ["Its formation energy is from fcc Pd (space group Fm-3m, ferromagnetic in PBE, unlike the real metal), hcp Zr (space group P6_3/mmc) and α-Ga (space group Cmce)."]}}, {"method": "PBE", "program": "our DFT code", "values": {"formation energy": -0.724}, "vCPU_hours": 0.04, "longest_run": "Our DFT code, PBE relaxation (4 atoms, 15×15×15 k-mesh, 2 steps): 5 s on 4 vCPUs (AMD EPYC)"}, {"method": "PBEsol", "program": "our DFT code", "values": {"formation energy": -0.754}, "vCPU_hours": 0.041, "longest_run": "Our DFT code, PBEsol relaxation (4 atoms, 15×15×15 k-mesh, 4 steps): 6 s on 4 vCPUs (AMD EPYC)"}, {"method": "PBEsol", "program": "VASP 6.6.1", "values": {"formation energy": -0.755}, "notes_on_the_results": {"notes": ["Its formation energy is from fcc Pd (space group Fm-3m, ferromagnetic in PBEsol, unlike the real metal), hcp Zr (space group P6_3/mmc) and α-Ga (space group Cmce)."]}}, {"method": "revPBE", "program": "our DFT code", "values": {"formation energy": -0.713}, "vCPU_hours": 0.046, "longest_run": "Our DFT code, revPBE relaxation (4 atoms, 15×15×15 k-mesh, 4 steps): 7 s on 4 vCPUs (AMD EPYC)", "notes_on_the_results": {"notes": ["Its formation energy is from fcc Pd (space group Fm-3m, ferromagnetic in revPBE, unlike the real metal), hcp Zr (space group P6_3/mmc) and α-Ga (space group Cmce)."]}}, {"method": "RPBE", "program": "our DFT code", "values": {"formation energy": -0.708}, "vCPU_hours": 0.043, "longest_run": "Our DFT code, RPBE relaxation (4 atoms, 15×15×15 k-mesh, 4 steps): 7 s on 4 vCPUs (AMD EPYC)", "notes_on_the_results": {"notes": ["Its formation energy is from fcc Pd (space group Fm-3m, ferromagnetic in RPBE, unlike the real metal), hcp Zr (space group P6_3/mmc) and α-Ga (space group Cmce)."]}}], "GGAs with dispersion forces": [{"method": "BEEF-vdW", "program": "VASP 6.6.1", "values": {"formation energy": -0.692}, "notes_on_the_results": {"notes": ["Its formation energy is from fcc Pd (space group Fm-3m, ferromagnetic in BEEF-vdW, unlike the real metal), hcp Zr (space group P6_3/mmc) and α-Ga (space group Cmce)."]}}, {"method": "optB86b-vdW", "program": "VASP 6.6.1", "values": {"formation energy": -0.736}, "notes_on_the_results": {"notes": ["Its formation energy is from fcc Pd (space group Fm-3m, ferromagnetic in optB86b-vdW, unlike the real metal), hcp Zr (space group P6_3/mmc) and α-Ga (space group Cmce)."]}}, {"method": "optB88-vdW", "program": "VASP 6.6.1", "values": {"formation energy": -0.717}, "notes_on_the_results": {"notes": ["Its formation energy is from fcc Pd (space group Fm-3m, ferromagnetic in optB88-vdW, unlike the real metal), hcp Zr (space group P6_3/mmc) and α-Ga (space group Cmce)."]}}, {"method": "PBE+D3", "program": "our DFT code", "values": {"formation energy": -0.75}, "vCPU_hours": 0.044, "longest_run": "Our DFT code, PBE+D3 relaxation (4 atoms, 15×15×15 k-mesh, 4 steps): 6 s on 4 vCPUs (AMD EPYC)"}, {"method": "rev-vdW-DF2", "program": "VASP 6.6.1", "values": {"formation energy": -0.732}, "notes_on_the_results": {"notes": ["Its formation energy is from fcc Pd (space group Fm-3m, ferromagnetic in rev-vdW-DF2, unlike the real metal), hcp Zr (space group P6_3/mmc) and α-Ga (space group Cmce)."]}}, {"method": "revPBE+D3", "program": "our DFT code", "values": {"formation energy": -0.759}, "vCPU_hours": 0.044, "longest_run": "Our DFT code, revPBE+D3 relaxation (4 atoms, 15×15×15 k-mesh, 4 steps): 6 s on 4 vCPUs (AMD EPYC)"}, {"method": "rVV10", "program": "VASP 6.6.1", "values": {"formation energy": -0.679}, "notes_on_the_results": {"notes": ["Its formation energy is from fcc Pd (space group Fm-3m, ferromagnetic in rVV10, unlike the real metal), hcp Zr (space group P6_3/mmc) and α-Ga (space group Cmce)."]}}, {"method": "vdW-DF-cx", "program": "VASP 6.6.1", "values": {"formation energy": -0.748}}, {"method": "vdW-DF2", "program": "VASP 6.6.1", "values": {"formation energy": -0.605}, "notes_on_the_results": {"notes": ["Its formation energy is from fcc Pd (space group Fm-3m, ferromagnetic in vdW-DF2, unlike the real metal), hcp Zr (space group P6_3/mmc) and α-Ga (space group Cmce)."]}}, {"method": "vdW-DF3-opt2", "program": "VASP 6.6.1", "values": {"formation energy": -0.734}, "notes_on_the_results": {"notes": ["Its formation energy is from fcc Pd (space group Fm-3m, ferromagnetic in vdW-DF3-opt2, unlike the real metal), hcp Zr (space group P6_3/mmc) and α-Ga (space group Cmce)."]}}, {"method": "BEEF-vdW, with its ensemble's spread", "program": "VASP 6.6.1", "relaxed_again_from": "r²SCAN", "uncertainty_of_the_calculation": {"formation energy": 0.09}, "values": {"formation energy": -0.692}}], "meta-GGAs": [{"method": "LAK", "program": "VASP 6.6.1", "values": {"formation energy": -0.644}, "notes_on_the_results": {"notes": ["Its formation energy is from fcc Pd (space group Fm-3m, ferromagnetic in LAK, unlike the real metal), hcp Zr (space group P6_3/mmc) and α-Ga (space group Cmce)."]}}, {"method": "MS2", "program": "VASP 6.6.1", "values": {"formation energy": -0.76}, "notes_on_the_results": {"notes": ["Its formation energy is from fcc Pd (space group Fm-3m, ferromagnetic in MS2, unlike the real metal), hcp Zr (space group P6_3/mmc) and α-Ga (space group Cmce)."]}}, {"method": "OFR2", "program": "VASP 6.6.1", "notes": ["In our tests this functional took one or more elements, which it isn't run on, to energies that seem too low by over 0.1 eV per atom. A compound could do the same."], "values": {"formation energy": -0.732}, "notes_on_the_results": {"notes": ["Its formation energy is from fcc Pd (space group Fm-3m, ferromagnetic in OFR2, unlike the real metal), hcp Zr (space group P6_3/mmc) and α-Ga (space group Cmce)."]}}, {"method": "revTPSS", "program": "VASP 6.6.1", "notes": ["In our tests this functional took one or more elements, which it isn't run on, to energies that seem too low by over 0.1 eV per atom. A compound could do the same."], "values": {"formation energy": -0.762}, "notes_on_the_results": {"notes": ["Its formation energy is from fcc Pd (space group Fm-3m, ferromagnetic in revTPSS, unlike the real metal), hcp Zr (space group P6_3/mmc) and α-Ga (space group Cmce)."]}}, {"method": "r²SCAN", "program": "our DFT code", "values": {"formation energy": -0.747, "cohesive energy": 4.93}, "vCPU_hours": 0.093, "longest_run": "Our DFT code, r²SCAN single point (8 atoms, 256 k-points, spin-polarised, light settings): 14 s on 4 vCPUs (AMD EPYC)", "notes_on_the_results": {"notes": ["Its formation energy is from fcc Pd (space group Fm-3m, ferromagnetic in r²SCAN, unlike the real metal; the moments lower it by about 10 meV per atom), ω-Zr (space group P6/mmm, lower in r²SCAN than its usual form) and α-Ga (space group Cmce)."]}}, {"method": "r²SCAN", "program": "VASP 6.6.1", "values": {"formation energy": -0.747, "cohesive energy": 4.92}, "notes_on_the_results": {"notes": ["Its formation energy is from fcc Pd (space group Fm-3m, ferromagnetic in r²SCAN, unlike the real metal; the moments lower it by about 10 meV per atom), ω-Zr (space group P6/mmm, lower in r²SCAN than its usual form) and α-Ga (space group Cmce)."]}}, {"method": "r²SCAN", "program": "ABINIT 10.8.3", "values": {"formation energy": -0.74}, "notes_on_the_results": {"notes": ["Its formation energy is from fcc Pd (space group Fm-3m, ferromagnetic in r²SCAN, unlike the real metal; the moments lower it by about 10 meV per atom), ω-Zr (space group P6/mmm, lower in r²SCAN than its usual form) and α-Ga (space group Cmce)."]}}, {"method": "r²SCAN+D3", "program": "our DFT code", "values": {"formation energy": -0.76}, "vCPU_hours": 0.05, "longest_run": "Our DFT code, r²SCAN+D3 relaxation (4 atoms, 15×15×15 k-mesh, 4 steps): 8 s on 4 vCPUs (AMD EPYC)", "notes_on_the_results": {"notes": ["Its formation energy is from fcc Pd (space group Fm-3m, ferromagnetic in r²SCAN+D3, unlike the real metal; the moments lower it by about 10 meV per atom), ω-Zr (space group P6/mmm; r²SCAN+D3 puts this form 16 meV per atom lower than hcp Zr) and α-Ga (space group Cmce)."]}}, {"method": "r²SCAN+D4", "program": "our DFT code", "values": {"formation energy": -0.748}, "vCPU_hours": 0.048, "longest_run": "Our DFT code, r²SCAN+D4 relaxation (4 atoms, 15×15×15 k-mesh, 4 steps): 8 s on 4 vCPUs (AMD EPYC)", "notes_on_the_results": {"notes": ["Its formation energy is from fcc Pd (space group Fm-3m, ferromagnetic in r²SCAN+D4, unlike the real metal; the moments lower it by about 10 meV per atom), ω-Zr (space group P6/mmm; r²SCAN+D4 puts this form 13 meV per atom lower than hcp Zr) and α-Ga (space group Cmce)."]}}, {"method": "r²SCAN+rVV10", "program": "our DFT code", "values": {"formation energy": -0.754, "cohesive energy": 5.23}, "vCPU_hours": 0.074, "longest_run": "Our DFT code, r²SCAN+rVV10 relaxation (4 atoms, 15×15×15 k-mesh, 4 steps): 7 s on 16 vCPUs (AMD EPYC)", "notes_on_the_results": {"notes": ["Its formation energy is from fcc Pd (space group Fm-3m, ferromagnetic in r²SCAN+rVV10, unlike the real metal; the moments lower it by about 10 meV per atom), ω-Zr (space group P6/mmm, lower in r²SCAN+rVV10 than its usual form) and α-Ga (space group Cmce)."]}}, {"method": "r²SCAN-L", "program": "VASP 6.6.1", "notes": ["In our tests this functional took one or more elements, which it isn't run on, to energies that seem too low by over 0.1 eV per atom. A compound could do the same."], "values": {"formation energy": -0.681}, "notes_on_the_results": {"notes": ["Its formation energy is from fcc Pd (space group Fm-3m, ferromagnetic in r²SCAN-L, unlike the real metal), hcp Zr (space group P6_3/mmc) and α-Ga (space group Cmce)."]}}, {"method": "SCAN", "program": "VASP 6.6.1", "values": {"formation energy": -0.794}, "notes_on_the_results": {"notes": ["Its formation energy is from fcc Pd (space group Fm-3m, ferromagnetic in SCAN, unlike the real metal), ω-Zr (space group P6/mmm; SCAN puts this form 15 meV per atom lower than hcp Zr) and α-Ga (space group Cmce)."]}}], "hybrid functionals": [{"method": "B3LYP", "program": "our DFT code", "values": {"formation energy": -0.801}, "vCPU_hours": 0.85, "longest_run": "Our DFT code, B3LYP relaxation (4 atoms, 7×7×7 k-mesh, 5 steps): 64 s on 16 vCPUs (AMD EPYC)", "notes_on_the_results": {"notes": ["Its formation energy is from fcc Pd (space group Fm-3m, ferromagnetic in the lowest state that our search found in B3LYP, unlike the real metal), hcp Zr (space group P6_3/mmc) and α-Ga (space group Cmce)."]}}, {"method": "HSE06", "program": "our DFT code", "values": {"formation energy": -0.869}, "vCPU_hours": 0.94, "longest_run": "Our DFT code, HSE06 single point (4 atoms, 7×7×7 k-mesh, spin-polarised): 73 s on 16 vCPUs (Intel Xeon)", "notes_on_the_results": {"notes": ["Its formation energy is from fcc Pd (space group Fm-3m, ferromagnetic in the lowest state that our search found in HSE06, unlike the real metal; the moments lower it by about 50 meV per atom), hcp Zr (space group P6_3/mmc) and α-Ga (space group Cmce)."]}}, {"method": "HSE06", "program": "VASP 6.6.1", "values": {"formation energy": -0.865}, "notes_on_the_results": {"notes": ["Its formation energy is from fcc Pd (space group Fm-3m, ferromagnetic in the lowest state that our search found in HSE06, unlike the real metal; the moments lower it by about 50 meV per atom), hcp Zr (space group P6_3/mmc) and α-Ga (space group Cmce)."]}}, {"method": "HSE06+D3", "program": "our DFT code", "values": {"formation energy": -0.913}, "vCPU_hours": 1.1, "longest_run": "Our DFT code, HSE06+D3 relaxation (4 atoms, 7×7×7 k-mesh, 5 steps): 2.2 min on 16 vCPUs (AMD EPYC)", "notes_on_the_results": {"notes": ["Its formation energy is from fcc Pd (space group Fm-3m, ferromagnetic in the lowest state that our search found in HSE06+D3, unlike the real metal; the moments lower it by about 50 meV per atom), ω-Zr (space group P6/mmm; HSE06+D3 puts this form 19 meV per atom lower than hcp Zr) and α-Ga (space group Cmce)."]}}, {"method": "HSEsol", "program": "our DFT code", "values": {"formation energy": -0.889}, "vCPU_hours": 1.5, "longest_run": "Our DFT code, HSEsol single point (4 atoms, 7×7×7 k-mesh, spin-polarised): 2.1 min on 16 vCPUs (Intel Xeon)", "notes_on_the_results": {"notes": ["Its formation energy is from fcc Pd (space group Fm-3m, ferromagnetic in the lowest state that our search found in HSEsol, unlike the real metal), ω-Zr (space group P6/mmm; HSEsol puts this form 12 meV per atom lower than hcp Zr) and α-Ga (space group Cmce)."]}}, {"method": "PBE0", "program": "our DFT code", "values": {"formation energy": -0.884}, "vCPU_hours": 0.89, "longest_run": "Our DFT code, PBE0 relaxation (4 atoms, 7×7×7 k-mesh, 4 steps): 74 s on 16 vCPUs (AMD EPYC)", "notes_on_the_results": {"notes": ["Its formation energy is from fcc Pd (space group Fm-3m, ferromagnetic in the lowest state that our search found in PBE0, unlike the real metal), hcp Zr (space group P6_3/mmc) and α-Ga (space group Cmce)."]}}, {"method": "r²SCAN0", "program": "our DFT code", "values": {"formation energy": -0.895}, "vCPU_hours": 1.7, "longest_run": "Our DFT code, r²SCAN0 single point (4 atoms, 7×7×7 k-mesh, spin-polarised): 2.1 min on 16 vCPUs (Intel Xeon)", "notes_on_the_results": {"notes": ["Its formation energy is from fcc Pd (space group Fm-3m, ferromagnetic in the lowest state that our search found in r²SCAN0, unlike the real metal), ω-Zr (space group P6/mmm; r²SCAN0 puts this form 18 meV per atom lower than hcp Zr) and α-Ga (space group Cmce)."]}}, {"method": "r²SCANh", "program": "our DFT code", "values": {"formation energy": -0.809}, "vCPU_hours": 0.8, "longest_run": "Our DFT code, r²SCANh single point (4 atoms, 7×7×7 k-mesh, spin-polarised): 62 s on 16 vCPUs (Intel Xeon)", "notes_on_the_results": {"notes": ["Its formation energy is from fcc Pd (space group Fm-3m, ferromagnetic in the lowest state that our search found in r²SCANh, unlike the real metal), ω-Zr (space group P6/mmm; r²SCANh puts this form 13 meV per atom lower than hcp Zr) and α-Ga (space group Cmce)."]}}], "the RPA": [{"method": "RPA", "program": "VASP 6.6.1", "structure_from": "r²SCAN", "qualified_as": {"formation energy": "from hcp Zr"}, "uncertainty_of_the_calculation": {"formation energy": 0.03, "cohesive energy": 0.1}, "notes": ["The RPA's orbitals, r²SCAN's and not PBEsol's, were chosen here partly because they matched measured energies and volumes slightly better, in tests that may have included this crystal."], "values": {"formation energy": -0.77, "cohesive energy": 4.73}}]}, "without_a_value": [{"methods": ["AM05 in VASP"], "why": "It ran, and gave no value of this that we count. Its report says: Elemental Zr couldn't be calculated in AM05, so there is no formation energy."}, {"methods": ["AFQMC on cohesion, on r²SCAN in our DFT code"], "why": "Our set-up doesn't run it: This set-up of AFQMC has no energy for a free atom of Pd."}, {"methods": ["diffusion Monte Carlo on cohesion, on r²SCAN in our DFT code"], "why": "Our set-up doesn't run it: As it's set up here, diffusion Monte Carlo takes only an insulator without moments, and this crystal isn't one."}]}